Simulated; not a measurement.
{"formula": "Ag2HgGeO4", "space_group": "Fmm2", "property": "vacancy", "of": {"defect": "Ge vacancy", "charge": 0}, "method": {"name": "r²SCAN supercell, relaxed in a fixed cell", "program": "dft", "known_error": "In 25 pure metals the vacancy's energy was 0.3 eV from the measured one on average and up to 1.1 eV off; no alloy or metallic compound was checked, and of magnetic compounds only two oxides, whose O vacancies were 0.3 and 0.9 eV too high."}, "notes": ["The values leave out spin–orbit coupling.", "The remaining notes are on the crystal's structure and ground state.", "r²SCAN puts Cu's and Ag's filled d levels too high, so such a compound's gap is typically 0.8 to 1.5 eV too narrow, and can close."], "values": {"formation_energy_with_its_atom_put_in_its_element_eV": null, "element_as": null, "change_of_net_moment_muB": null}, "structure": {"cell": {"a": 6.661, "b": 6.844, "c": 10.677}, "sites": [["Ag", "8b", 0.25, 0.25, 0], ["Hg", "4a", 0, 0, 0.2181], ["Ge", "4a", 0, 0, 0.7631], ["O", "8c", 0, 0.201, 0.658], ["O", "8d", 0.2179, 0, 0.8548]], "relaxed_in": "r²SCAN", "starting_structure": "a calculated one from the Alexandria database"}, "ground_state": {"method": "r²SCAN", "program": "dft", "energy_above_hull_meV_per_atom": 72, "magnetic_order": "none"}, "notes_on_the_results": {"notes": ["Its energy isn't settled. Of the 15 atoms over 5.3 Å away, it moves 5 by more than the 0.5 Å that is allowed. The largest such move is Hg's 1.36 Å, so the supercell may be too small for it, or the crystal unstable. The crystal itself has a lower form, into which the defect lets it relax. With the atom put back, the supercell of 48 atoms relaxes to 12 meV per atom under the crystal, or 0.57 eV in all. There Hg has moved furthest, by 1.09 Å, and to within 0.1 Å the space group is C2. In a supercell of 48 atoms that repeats every 9.3 Å, the calculation gave 7.18 eV for the vacancy, against Ge (space group Fd-3m). The vacancy is set against the supercell relaxed without it, which lies 0.57 eV under the undistorted crystal. The cell's net moment changed by 1.92 μB. A lone vacancy's energy in this crystal may be very different, so nothing here counts as a value. A learned potential (PET-OMat) finds the crystal itself ready to distort, as DFT does, so DFT started from the undistorted crystal. Other minima weren't looked for, and one may be lower."]}, "run_times": {"this_property": ["The learned potential PET-OMat, relaxations of a supercell with a vacancy (47 atoms, 1 defect position): 98 s on 16 vCPUs (AMD EPYC).", "r²SCAN relaxation in a fixed cell, 3 runs (24 k-points): from 88 s (47 atoms, spin-polarised, 6 steps) to 2.0 min (47 atoms, 25 steps) on 16 vCPUs (AMD EPYC), summing to 5.1 min.", "r²SCAN single point, 6 runs: from 42 s (47 atoms, 24 k-points, spin-polarised) to 4.3 min (47 atoms, 192 k-points, spin-polarised) on 16 vCPUs (AMD EPYC), summing to 11 min.", "r²SCAN single point, 2 runs (8 atoms): 20 s (144 k-points) and 59 s (1,152 k-points) on 4 vCPUs (Intel Xeon).", "Together these used 4.7 vCPU-hours.", "Its runs, timed or not, include those on the perfect crystal, but not any shared ones behind its element's energy."]}}